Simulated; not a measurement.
{"formula": "Na2BeF4", "space_group": "P2_1/c", "property": "large polarons", "method": {"name": "r²SCAN, by Fröhlich's model and Feynman's solution of it, from the band masses, the Born charges and the vibrations at Γ", "program": "dft", "known_error": "In our tests on six simple semiconductors and halides, the electrons' coupling lay within 20% of the value that follows from measurements in five (listed by Devreese, arXiv:cond-mat/0004497) and was half of it in CuCl (whose measured phonon we took from memory), and holes, edges of d or f bands and compounds of Pb, Bi or Po weren't tested."}, "notes": ["Masses are in electron masses, at the polar phonons' energy from each band edge, and α is the Fröhlich coupling. The model leaves out short-range forces, which can trap a carrier whatever its α.", "Here k is in the reciprocal vectors of the cell that is given.", "The remaining notes are on the crystal's structure and ground state.", "The gap of a halide in r²SCAN is typically 25 to 35% too narrow, by our tests."], "structure": {"cell": {"a": 5.533, "b": 7.926, "c": 8.773, "beta": 118.44}, "sites": [["Na", "4e", 0.0865, 0.1562, 0.3735], ["Na", "4e", 0.3531, 0.0137, 0.1338], ["Be", "4e", 0.2544, 0.6952, 0.9621], ["F", "4e", 0.0154, 0.6821, 0.433], ["F", "4e", 0.1743, 0.6067, 0.7896], ["F", "4e", 0.2876, 0.5644, 0.1015], ["F", "4e", 0.4818, 0.1957, 0.9777]], "relaxed_in": "r²SCAN", "starting_structure": "a measured one from the Crystallography Open Database"}, "values": {"electron_frohlich_coupling": 4.68, "electron_polaron_binding_meV": 257, "electron_polaron_mass_m_e": 2.1, "hole_frohlich_coupling": null, "hole_polaron_binding_meV": null, "hole_polaron_mass_m_e": null, "mean_longitudinal_polar_phonon_meV": 51}, "ground_state": {"method": "r²SCAN", "program": "dft", "energy_above_hull_meV_per_atom": 0, "magnetic_order": "none"}, "notes_on_the_results": {"notes": ["ε∞ is 1.75 and ε₀ is 4.51, and 1/ε∞ − 1/ε₀, as a mean over directions, is 0.348. The longitudinal polar modes that screen most lie between 31 and 115 meV. One mean stands for them only roughly.", "Electrons, at Γ: the conductivity mass is 0.62, and α uses ⟨√m⟩² = 0.62. Summed over the polar modes, α is 4.68, and with a mean phonon of 51 meV the length √(ħ/2mω) is 10.9 Å. The polaron is bound by 257 meV, and its mass is 2.1.", "Holes, at Γ: the conductivity mass is 17, and α uses ⟨√m⟩² = 19, over 2 bands. Summed over the polar modes, α is 25.48, and with a mean phonon of 51 meV the length √(ħ/2mω) is 2.0 Å. The polaron is bound by 3670 meV, and its mass is 190000. The bands' mixing, which is left out, would make the polaron heavier. By direction and band, the masses run from about 6.8 to 39 or more, so one mass stands for them only roughly. The polaron's binding and mass are unsure, since so strongly coupled a carrier may well trap itself and hop, which a large polaron's model doesn't describe. None of these numbers for the holes counts as a value, since in r²SCAN another valley at the zone-boundary point k = (0.5, 0, 0), or a flat stretch of the band, lies within 0.05 eV of their edge, and the model leaves that out."]}, "run_times": {"this_property": ["r²SCAN DFPT Γ-point phonons, permittivity and Born charges with their ground state (28 atoms, 36 k-points, further k-points of its own for the field's response): 68 s on 16 vCPUs (AMD EPYC).", "r²SCAN single point with band energies, 4 runs (28 atoms, 36 k-points): from 8 s (bands at 15 k-points) to 15 s (bands at 105 k-points) on 16 vCPUs (AMD EPYC), summing to 39 s.", "Together these used 29 vCPU-minutes."]}}